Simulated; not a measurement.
{"formula": "C4H4AgF4N2NbO", "space_group": "Cmce", "property": "refractive index and optical absorption", "method": {"name": "r²SCAN+rVV10 by independent particles, moved to HSE06's gap, without excitons, local fields, phonons or spin–orbit coupling", "program": "dft", "known_error": "In our tests on 54 crystals with direct gaps over 1.2 eV, it missed the refractive index measured below the gap by 3% on average, while Abbe numbers were about a quarter too high, and absorption near the edge was often only half the measured."}, "notes": ["Local fields would lower the index and the absorption most for light polarised perpendicular to its chains.", "The onsets share the error of HSE06's gap. In our tests on 25 oxides of early transition metals to which it gave 2 to 4 eV, HSE06 missed the measured gap, mostly an edge of absorption, by 0.4 eV on average, and was usually too wide.", "Coordinates of k are in the reciprocal axes of the conventional cell.", "The remaining notes are on the crystal's structure and ground state.", "r²SCAN+rVV10 puts Cu's and Ag's filled d levels too high, so such a compound's gap is typically 0.6 to 1.1 eV too narrow, and can close."], "caution": "Some of these results are doubtful; see the notes after them.", "structure": {"cell": {"a": 14.135, "b": 7.685, "c": 14.794}, "sites": [["Ag", "8f", 0, 0.2295, 0.0267], ["Nb", "8f", 0, 0.038, 0.7434], ["C", "16g", 0.1899, 0.2252, 0.4315], ["C", "16g", 0.2132, 0.2149, 0.0816], ["O", "8f", 0, 0.2326, 0.2191], ["N", "16g", 0.153, 0.2399, 0.013], ["H", "16g", 0.1414, 0.2043, 0.3761], ["H", "16g", 0.184, 0.1856, 0.1476], ["F", "8f", 0, 0.0449, 0.3801], ["F", "8f", 0, 0.0654, 0.8734], ["F", "16g", 0.135, 0.0086, 0.7444]], "relaxed_in": "r²SCAN+rVV10", "starting_structure": "a measured one from the Crystallography Open Database"}, "values": {"refractive_index_at_long_wavelengths": 1.75, "electronic_permittivity": 3.05, "refractive_index_at_589_nm": 1.79, "refractive_index_at_589_nm_by_polarisation": {"along a": 1.84, "along b": 1.71, "along c": 1.81}, "birefringence_at_long_wavelengths": 0.12, "birefringence_at_589_nm": 0.129, "abbe_number": 24, "onset_of_direct_absorption_at_1_per_μm_eV": 3.92, "onset_above_band_gap_eV": 1.15, "onset_of_direct_absorption_at_10_per_μm_eV": 4.73, "direct_absorption_at_589_nm_per_μm": 0, "efficiency_of_an_ideal_solar_cell_0.5_μm_thick_by_direct_absorption_percent": 2.7}, "ground_state": {"method": "r²SCAN+rVV10", "program": "dft", "energy_above_hull_meV_per_atom": 202, "magnetic_order": "none"}, "notes_on_the_results": {"notes": ["Every transition is moved up by 1.27 eV, which makes the least direct gap 2.77 eV, as in HSE06. That is also its band gap.", "The transition across r²SCAN+rVV10's least direct gap, at the zone-boundary point k = (1, 0, 0), is weak: its Kane energy 2|p|²/m is 0.04 eV, as a mean over polarisations (0.00 along a, 0.11 along b and 0.00 along c). The first transition at that point whose mean Kane energy is 1 eV or more lies 1.96 eV higher.", "Direct absorption that is under 1 per μm, but can still matter in a thick piece, begins at the least direct gap of 2.77 eV.", "Some polarisation reaches 1 per μm at 2.82 eV, but from 3.28 to 3.67 eV none does, and only at 4.67 eV do they all. By axis, it is first reached at 4.67 eV along a, 2.82 eV along b and 4.00 eV along c. In between, the strongest absorption falls back to 0.52 per μm, at 3.56 eV.", "Up to 10 eV, the mean ε₂, smoothed by 0.1 eV, has 5 peaks, of which the lowest in energy and the most prominent are 1.6 at 5.0 eV, 3.3 at 5.7 eV, 5.5 at 7.0 eV and 3.1 at 8.2 eV.", "Sunlight (AM1.5G) offers 3.4 mA/cm² above the band gap of 2.77 eV, of which a film 500 nm thick on a mirror, with no reflection at its front, absorbs 1.2. With only the radiative loss of a perfect absorber with that gap, a film's efficiency would be 2.7%.", "A weaker band lies below the main absorption, and the onset at 1 per μm may be either's."]}, "run_times": {"this_property": ["HSE06 single point with band energies (68 atoms, 16 k-points, bands at 3 k-points): 73 s on 32 vCPUs (Intel Xeon).", "r²SCAN+rVV10 single point with independent-particle optics (68 atoms, 24 k-points, 12-point k-mesh for the optics, 394 bands, k·p interpolation between the k-points): 72 s on 16 vCPUs (AMD EPYC).", "r²SCAN+rVV10 single point with independent-particle optics (68 atoms, 24 k-points, 1 k-point for the optics, 112 empty bands): 54 s on 16 vCPUs (Intel Xeon).", "Together these used 73 vCPU-minutes."]}}